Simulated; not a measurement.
{"material": "amorphous SiO₂/largely crystalline HfO₂ with an oxide layer of 50% Rb and 50% Ta", "family": "dipole layers between amorphous silica and largely crystalline hafnia", "design": {"dopant": "Rb", "codopant": "Ta", "share": 50}, "added_cations_1e14_per_cm2": {"Rb": 3.63, "Ta": 3.63}, "method": "Learned potentials made this structure. NEP89 quenched the two films, and PET-MAD relaxed them, and then, with every mass set to 25 u, melted the middle of the stack at 5000 K, held it at 3200 K for 4.5 ps, cooled it to 1400 K in 9 ps and then to 100 K, and relaxed it. r²SCAN at 500 eV (PAW, Γ point, dipole correction) then relaxed it for up to 12 steps, towards 0.12 eV/Å. Atoms tagged 0 stayed where the potentials put them, and those tagged 2 moved as one body. The undoped stacks' and crystalline oxides' values were calculated beforehand in the DFT code, with the same PAW files. A threshold shift is the vacuum step of a blank, which is the same stack with a layer of HfO₂, less this stack's.", "check_against_measurements": "This method missed its check: for six elements, differences between mean shifts were 0.32 V off, where 0.25 was allowed and predicting no change gives 0.44. That supports a large change's direction, and not its size. The other quantities are unchecked. No measured shift was compared for Rb.", "limits": "There is no silicon channel, gate metal or fixed charge, and the layer was put at the interface by hand. The potentials have no explicit long-range electrostatics. PET-MAD's energies favour large dipoles more than r²SCAN's do, so it probably exaggerates differences between layers. The slab's free faces can set its gap. The melt's height is fixed by an assumed volume for each oxide, which the added thickness mostly repeats.", "note": "This is one small glass. Its step scatters from glass to glass by 0.6 to 1.2 V, depending on the layer, so only the mean of many is a prediction. A state's shares are as the DFT code divides it among the atoms, and another division would give other shares.", "zero_of_the_shifts": "The blank only adds HfO₂ to HfO₂, which should shift nothing, yet its vacuum step lies 0.26 ± 0.05 V from that of the stack with no layer, for an unknown cause. So the zero of these shifts is unsure by about that much, and those from the blank were mostly more negative than the measured ones.", "threshold_shift_of_all_cells_V": {"mean": -1.18, "standard_error": 0.084, "cells": 128, "mean_from_the_stack_with_no_layer": -0.916}, "r2SCAN": {"vacuum_step_hafnia_less_silica_eV": -0.344, "slab_gap_eV": 4.225, "highest_filled_state_shares": {"O": 0.95, "Si": 0.0, "Hf": 0.04, "Rb": 0.0, "Ta": 0.0}, "lowest_empty_state_shares": {"O": 0.37, "Si": 0.0, "Hf": 0.05, "Rb": 0.01, "Ta": 0.58}, "threshold_shift_V": -0.951, "largest_force_left_eV_per_angstrom": 0.05, "dopants": {"Rb": {"effective_coordination_number": 4.53, "oxygen_bond_angstrom": 2.94, "share_of_its_oxygens_on_Si": 0.25, "share_of_its_oxygens_on_Hf": 0.69}, "Ta": {"effective_coordination_number": 4.71, "oxygen_bond_angstrom": 1.919, "share_of_its_oxygens_on_Si": 0.0, "share_of_its_oxygens_on_Hf": 0.83}}, "Si_O_Si_bridges": 47, "oxygens_on_one_Si": 2, "O_O_bonds": 0}, "structure_from_the_learned_potentials": {"cell_angstrom": [10.5, 10.5, 30.0], "elements": "O O Si O O O O Si O O O Si O O O Si O Si Si O O O O O O O Si O Si Si O O O Si O O Si O Si O Si O O O O Si O O Si O Si O O O O Si O O Si O O Si Si O O Si Si O Si Si O O O O Hf O O O O O O O O O Hf Hf O Hf Hf O O Hf O Hf O O O Hf O Hf Hf O O O O O O Hf Hf O O O Hf Hf O O Hf O Hf O O Hf O O O Hf O O O O Hf Hf O Hf O O O Hf O O O O Hf Hf O O Rb Rb Ta O Ta O Ta O O Rb Rb O O O O Ta O O", "tags": "10001001100001100100101100100110101011111001100111110011100001001111001122121112221222121112211211212121222122111212121122221221111222112111212111111111111111111111", "positions_angstrom": [[6.418, 9.02, 10.091], [10.329, 9.98, 5.627], [3.38, 1.358, 6.33], [6.757, 5.049, 8.524], [0.571, 9.264, 10.201], [6.169, 8.656, 5.827], [4.841, 9.188, 8.009], [3.52, 9.034, 11.912], [5.326, 5.249, 12.993], [3.032, 5.545, 5.402], [8.821, 7.913, 5.703], [7.364, 7.682, 6.37], [7.902, 3.769, 6.555], [8.442, 7.342, 10.27], [3.326, 1.739, 10.527], [0.332, 0.782, 6.446], [10.494, 8.426, 7.736], [4.299, 2.017, 9.279], [10.331, 9.633, 8.825], [9.469, 2.91, 8.551], [9.305, 3.721, 10.967], [4.723, 3.605, 9.151], [5.235, 6.056, 10.518], [5.447, 0.853, 9.48], [10.488, 4.592, 6.847], [1.016, 7.548, 5.436], [10.362, 3.267, 9.861], [3.54, 8.05, 6.064], [9.413, 3.357, 6.991], [5.472, 6.598, 12.069], [10.372, 2.686, 13.37], [0.295, 0.471, 8.049], [0.636, 2.126, 10.719], [10.304, 8.426, 6.105], [4.351, 7.722, 12.42], [1.853, 0.997, 6.01], [0.458, 9.205, 11.816], [6.921, 7.368, 12.392], [3.648, 1.545, 12.103], [7.366, 3.542, 13.141], [0.656, 1.788, 12.366], [9.912, 2.078, 6.123], [6.963, 6.157, 6.067], [6.813, 4.132, 10.869], [0.862, 4.485, 9.336], [3.625, 4.202, 6.168], [1.872, 6.428, 7.568], [1.951, 8.668, 12.25], [7.763, 8.506, 9.369], [3.818, 9.254, 10.333], [5.806, 4.702, 9.762], [0.239, 0.165, 12.46], [3.558, 1.579, 7.937], [3.666, 2.724, 5.479], [4.871, 2.599, 12.323], [5.108, 9.748, 9.479], [3.982, 10.482, 12.539], [4.324, 0.111, 5.863], [2.386, 6.914, 6.084], [5.187, 4.408, 6.536], [7.48, 7.823, 7.97], [8.482, 7.181, 11.87], [4.714, 9.126, 6.408], [2.556, 3.998, 7.392], [9.704, 8.207, 12.342], [8.104, 4.22, 11.856], [5.707, 3.642, 13.265], [2.263, 1.908, 12.843], [6.7, 4.818, 6.913], [1.29, 4.928, 7.804], [8.747, 5.66, 12.339], [8.754, 9.77, 9.21], [6.399, 5.81, 24.534], [1.148, 8.564, 22.773], [2.823, 3.368, 19.138], [1.14, 5.836, 22.582], [4.736, 2.047, 18.748], [0.977, 2.229, 18.832], [7.947, 4.74, 19.064], [4.652, 8.566, 22.761], [4.651, 0.591, 22.576], [6.399, 0.56, 24.529], [1.099, 9.932, 19.018], [2.896, 5.812, 24.527], [9.901, 9.684, 23.07], [8.147, 1.847, 24.166], [2.934, 4.676, 20.953], [8.147, 7.096, 24.163], [1.076, 0.882, 20.449], [6.369, 4.7, 20.952], [9.865, 4.728, 20.868], [4.648, 1.849, 24.16], [4.647, 3.315, 22.771], [4.638, 0.805, 20.408], [2.927, 7.222, 20.682], [9.898, 8.249, 24.598], [4.752, 5.212, 16.284], [8.258, 0.919, 20.493], [6.396, 8.251, 24.585], [4.591, 5.972, 20.446], [4.648, 7.101, 24.155], [4.704, 8.091, 15.585], [6.396, 3.001, 24.594], [4.499, 0.876, 16.092], [1.144, 3.312, 22.77], [9.896, 5.807, 24.534], [8.154, 8.561, 22.773], [9.915, 8.642, 19.197], [9.894, 4.431, 23.063], [9.895, 2.999, 24.591], [4.218, 7.08, 18.468], [6.216, 7.236, 20.459], [8.074, 6.14, 20.473], [2.895, 4.432, 23.063], [9.906, 9.976, 20.944], [2.902, 8.25, 24.584], [2.734, 8.672, 19.234], [9.902, 0.558, 24.542], [9.908, 3.6, 19.169], [9.909, 7.223, 20.679], [2.896, 3.0, 24.59], [2.901, 9.683, 23.059], [8.154, 0.585, 22.585], [4.65, 5.836, 22.578], [8.292, 10.031, 19.006], [1.147, 1.847, 24.162], [2.903, 0.559, 24.527], [2.892, 1.919, 20.584], [6.496, 3.301, 17.37], [6.396, 9.986, 20.858], [4.734, 2.924, 16.587], [6.398, 4.432, 23.065], [8.145, 3.308, 22.77], [1.145, 7.098, 24.162], [6.392, 2.0, 20.657], [5.332, 3.204, 14.723], [8.146, 5.835, 22.581], [1.177, 6.082, 20.504], [1.284, 4.698, 19.098], [2.952, 9.933, 20.88], [1.144, 0.589, 22.581], [9.93, 2.046, 20.78], [6.405, 9.684, 23.06], [6.657, 8.82, 19.173], [2.085, 6.318, 16.166], [8.231, 2.32, 18.979], [8.274, 8.804, 15.138], [7.718, 4.933, 15.688], [0.217, 6.511, 16.724], [10.002, 6.464, 15.081], [6.478, 3.401, 19.265], [2.916, 8.957, 17.156], [3.863, 6.725, 16.625], [4.72, 4.489, 19.065], [9.952, 4.952, 17.431], [1.06, 1.512, 16.018], [1.193, 5.174, 13.329], [4.619, 9.796, 18.869], [2.894, 3.284, 17.126], [8.15, 7.493, 18.927], [9.969, 8.201, 17.156], [4.634, 9.687, 16.793], [6.415, 9.211, 17.18], [1.158, 7.345, 18.826]]}, "structure_after_r2SCAN": {"cell_angstrom": [10.5, 10.5, 30.0], "elements": "O O Si O O O O Si O O O Si O O O Si O Si Si O O O O O O O Si O Si Si O O O Si O O Si O Si O Si O O O O Si O O Si O Si O O O O Si O O Si O O Si Si O O Si Si O Si Si O O O O Hf O O O O O O O O O Hf Hf O Hf Hf O O Hf O Hf O O O Hf O Hf Hf O O O O O O Hf Hf O O O Hf Hf O O Hf O Hf O O Hf O O O Hf O O O O Hf Hf O Hf O O O Hf O O O O Hf Hf O O Rb Rb Ta O Ta O Ta O O Rb Rb O O O O Ta O O", "tags": "10001001100001100100101100100110101011111001100111110011100001001111001122121112221222121112211211212121222122111212121122221221111222112111212111111111111111111111", "positions_angstrom": [[6.402, 9.032, 10.079], [10.329, 9.98, 5.627], [3.38, 1.358, 6.33], [6.757, 5.049, 8.524], [0.572, 9.299, 10.204], [6.169, 8.656, 5.827], [4.841, 9.188, 8.009], [3.477, 9.124, 11.914], [5.284, 5.358, 12.964], [3.032, 5.545, 5.402], [8.821, 7.913, 5.703], [7.364, 7.682, 6.37], [7.902, 3.769, 6.555], [8.413, 7.326, 10.283], [3.348, 1.855, 10.594], [0.332, 0.782, 6.446], [10.494, 8.426, 7.736], [4.281, 2.033, 9.298], [10.331, 9.633, 8.825], [9.469, 2.91, 8.551], [9.241, 3.888, 10.913], [4.723, 3.605, 9.151], [5.234, 6.099, 10.479], [5.425, 0.87, 9.492], [10.488, 4.592, 6.847], [1.016, 7.548, 5.436], [10.314, 3.338, 9.871], [3.54, 8.05, 6.064], [9.413, 3.357, 6.991], [5.44, 6.68, 12.026], [10.178, 2.773, 13.276], [0.295, 0.471, 8.049], [0.543, 2.17, 10.718], [10.304, 8.426, 6.105], [4.321, 7.807, 12.377], [1.853, 0.997, 6.01], [0.414, 9.265, 11.822], [6.88, 7.448, 12.361], [3.569, 1.639, 12.19], [7.29, 3.606, 13.206], [0.541, 1.846, 12.362], [9.912, 2.078, 6.123], [6.963, 6.157, 6.067], [6.767, 4.134, 10.91], [0.852, 4.511, 9.327], [3.625, 4.202, 6.168], [1.872, 6.428, 7.568], [1.915, 8.774, 12.272], [7.752, 8.496, 9.379], [3.782, 9.342, 10.332], [5.802, 4.714, 9.771], [0.129, 0.223, 12.44], [3.558, 1.579, 7.937], [3.666, 2.724, 5.479], [4.753, 2.672, 12.608], [5.093, 9.769, 9.479], [3.924, 10.567, 12.563], [4.324, 0.111, 5.863], [2.386, 6.914, 6.084], [5.187, 4.408, 6.536], [7.48, 7.823, 7.97], [8.448, 7.218, 11.895], [4.714, 9.126, 6.408], [2.556, 3.998, 7.392], [9.676, 8.249, 12.32], [8.063, 4.25, 11.913], [5.643, 3.795, 13.408], [2.134, 1.96, 12.852], [6.7, 4.818, 6.913], [1.29, 4.928, 7.804], [8.675, 5.708, 12.434], [8.752, 9.754, 9.207], [6.328, 6.587, 24.796], [1.078, 9.341, 23.035], [2.734, 4.099, 19.387], [1.07, 6.614, 22.844], [4.689, 2.74, 18.985], [0.906, 2.95, 19.101], [7.888, 5.47, 19.349], [4.582, 9.343, 23.023], [4.58, 1.368, 22.838], [6.328, 1.337, 24.791], [1.039, 10.68, 19.267], [2.826, 6.589, 24.79], [9.831, 10.461, 23.333], [8.076, 2.624, 24.428], [2.855, 5.432, 21.202], [8.077, 7.873, 24.425], [1.008, 1.627, 20.719], [6.292, 5.455, 21.202], [9.794, 5.491, 21.126], [4.578, 2.626, 24.422], [4.577, 4.092, 23.033], [4.57, 1.535, 20.66], [2.867, 7.971, 20.921], [9.828, 9.026, 24.86], [4.612, 5.834, 16.421], [8.176, 1.666, 20.752], [6.326, 9.029, 24.847], [4.518, 6.705, 20.701], [4.578, 7.878, 24.417], [4.591, 8.734, 15.816], [6.326, 3.778, 24.857], [4.412, 1.506, 16.358], [1.074, 4.089, 23.032], [9.825, 6.584, 24.796], [8.084, 9.338, 23.035], [9.845, 9.386, 19.464], [9.823, 5.208, 23.325], [9.824, 3.776, 24.853], [4.111, 7.756, 18.656], [6.131, 7.976, 20.677], [8.011, 6.888, 20.739], [2.824, 5.209, 23.325], [9.841, 10.741, 21.194], [2.831, 9.028, 24.846], [2.661, 9.401, 19.477], [9.831, 1.336, 24.804], [9.828, 4.335, 19.447], [9.85, 7.986, 20.957], [2.825, 3.778, 24.852], [2.831, 10.461, 23.322], [8.083, 1.362, 22.847], [4.579, 6.613, 22.84], [8.226, 10.779, 19.26], [1.076, 2.625, 24.424], [2.832, 1.337, 24.789], [2.836, 2.67, 20.835], [6.411, 4.07, 17.611], [6.33, 10.745, 21.103], [4.675, 3.578, 16.838], [6.328, 5.21, 23.327], [8.074, 4.085, 23.033], [1.075, 7.875, 24.424], [6.308, 2.767, 20.922], [5.327, 3.653, 14.941], [8.075, 6.612, 22.844], [1.106, 6.823, 20.76], [1.196, 5.425, 19.352], [2.883, 10.685, 21.122], [1.073, 1.366, 22.844], [9.852, 2.808, 21.036], [6.334, 10.461, 23.322], [6.604, 9.558, 19.418], [1.947, 7.022, 16.42], [8.144, 3.05, 19.232], [8.245, 9.602, 15.264], [7.624, 5.512, 15.74], [0.082, 7.26, 16.964], [9.864, 7.167, 15.318], [6.409, 4.147, 19.523], [2.816, 9.682, 17.397], [3.754, 7.357, 16.835], [4.637, 5.21, 19.322], [9.837, 5.704, 17.679], [1.193, 1.561, 16.667], [0.953, 5.21, 13.928], [4.56, 10.484, 19.11], [2.83, 3.916, 17.374], [8.104, 8.232, 19.199], [9.895, 8.982, 17.386], [4.577, 10.318, 17.043], [6.368, 9.851, 17.411], [1.07, 8.082, 19.08]]}, "run_times": ["melt and quench of 2 cells with the learned potential PET-MAD, 64 runs (164 atoms): 2,657 to 6,683 s each on 4 vCPUs (AMD EPYC, Intel Xeon).", "r²SCAN relaxation, 128 runs (164 atoms): 102 to 1,099 s each on 16 vCPUs (AMD EPYC, Intel Xeon).", "HSE06 single point, 4 runs (164 atoms): 450 to 1,037 s each on 16 vCPUs (AMD EPYC, Intel Xeon)."]}